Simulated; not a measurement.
{"subject": "Diffusion of one Ru adatom on Ru(0001) with Ag in a quarter of its top layer", "series": ["Adatoms on Ru(0001) with Ag in a quarter of its top layer, in which the adatom changes", "Ru adatoms on Ru(0001), with a solute in a quarter of its top layer, in which the solute changes"], "substrate": "The cell has Ag₄Ru₆₀ and one adatom, in 10.76 × 10.76 Å at 60°, and is 21.9 Å high. It was cut from the hcp crystal (a = 2.691 Å in PBEsol, and r²SCAN+rVV10's c/a of 1.577), with close-packed rows along x, and its lowest 32 atoms are held. The added element's arrangement is a chosen model, p(2×2), and wasn't compared with others, such as mixed, clustered or misfitted ones. The clean slab was relaxed in each semilocal method, also from one random shake, which found nothing lower by over 0.02 eV. No other reconstruction was tried, whatever the real face does.", "method": {"PBEsol": "Plane-wave PAW in the DFT code, with a cutoff of 420 eV (the middle of a smooth one), 3 × 3 k-points centred on Γ, Gaussian smearing of 0.15 eV extrapolated to zero, and a dipole correction. Spin is collinear, with a free moment. Each site and saddle is converged to 0.03 eV/Å on DFT's own forces, and each saddle's DFT curvature along its path is negative or nearly zero, unless a doubt says otherwise. Forces had an SCF tolerance of 1e-6 eV an atom, which is looser than the default. Each energy had the default, and the program's search for lower electronic states. In a magnetic slab that search keeps the order of the slab's moments.", "r²SCAN+rVV10": "Converged in the same way at its own lattice constant (+0.2%), with a cutoff of 450 eV. Its points began at PBEsol's, and it had no search of its own for other sites or paths.", "RPBE": "Converged in the same way at its own lattice constant (+1.6%), with a cutoff of 420 eV. Its points began at PBEsol's, and it had no search of its own for other sites or paths.", "search": "The learned potential PET-MAD-S v1.6.0 and then PET-OMAD-S v1.0.0, corrected to this case's 25 PBEsol points, proposed the structures. From 9 unlike places it found 2 sites and traced 1 path between sites, and 1 exchange with one surface atom, of which DFT followed the lowest if it came within about 0.6 eV of the hops. Every energy here is DFT's, but which sites a saddle joins, and the stability of each point in other directions, rest on that corrected potential.", "left_out": "The energies have no zero-point or thermal part, and no spin–orbit coupling. The cell is neutral, and the surface has no defects but those named."}, "known_errors": ["No measurement on a strained, capped, alloyed or partly covered metal was compared. Against 87 measured barriers on flat faces, mostly of metals, r²SCAN+rVV10's median error is 26% (0.08 eV), more often too high than too low, which misses our mark of 20%. Between cases that share an adatom or a substrate and differ by over 0.1 eV, it has the right order in 169 of 186 pairs, with a mean error of 47% of the mean difference. The measurements have errors too, and those of different laboratories sometimes differ severalfold. On the 67 that all three have, the median errors are 25% in r²SCAN+rVV10, 26% in PBEsol and 19% in RPBE.", "Against 26 measured adsorption energies of metal atoms, nearly all on metals, r²SCAN+rVV10's median error is 26% (0.53 eV; always guessing the measured median gives 15%), and it binds too strongly in 21. That misses our mark of 10%.", "A harder search from other starts, begun on another potential, was made for 24 random cases of this sort. It changed none of 31 barriers by over 0.03 eV, and 2 more had a value in only one of the searches. Rearranged structures are only met by chance, and it met one over 0.1 eV below the usual search's lowest in 1 of those cases. In one its lowest site was 1.6 eV (20%) higher.", "In 15 random cases on flat metals, two more layers with a finer k-mesh and more vacuum changed barriers by a mean of 0.01 eV (2% of their mean size) and at most 0.03 eV, and adsorption energies by a mean of 0.04 eV (1% or less of their mean size) and at most 0.14 eV. In 1 case the larger cell gave no barrier. In one more the two cells' lowest sites were unlike structures, 2.8 eV apart.", "In 11 random cases on flat metals, a wider cell changed barriers by a mean of 0.01 eV (3% of their mean size) and at most 0.07 eV, and adsorption energies by a mean of 0.04 eV (1% of their mean size) and at most 0.11 eV. In one more the two cells' lowest sites were unlike structures, 1.1 eV apart."], "meanings": "An adsorption energy is from the clean slab and the free atom, and is negative where the atom binds. A barrier for hopping is the highest saddle on the lowest route that was found from the adatom's lowest site to a copy of it, less that site's energy. A structure counts as rearranged, and not as a site, if an atom of the slab has left its place, or if the adatom lies over 2 Å below where it would touch the slab from above (by covalent radii). In an exchange the adatom takes a surface atom's place, and that atom becomes the adatom. Its barrier also counts from the lowest site.", "doubts": ["Some of these results are doubtful; see the notes after them."], "energies_eV": {"barrier for hopping, in the easiest direction": {"PBEsol": 1.982, "r²SCAN+rVV10": 1.667, "RPBE": 1.846}, "barrier for exchange with a surface atom": {"PBEsol": 2.21, "r²SCAN+rVV10": 2.046, "RPBE": 1.718}, "adsorption energy": {"PBEsol": -6.668, "r²SCAN+rVV10": -5.664, "RPBE": -5.205}, "energy after an exchange, from the adatom's lowest site": {"PBEsol": -1.593}}, "agreement_between_methods": ["The barrier for hopping spans 0.315 eV among these 3 methods, or 17% of their mean size.", "The adsorption energy spans 1.463 eV among these 3 methods, or 25% of their mean size.", "Of the easiest hop and exchange, the easiest hop is lower in PBEsol and r²SCAN+rVV10, while exchange is lower in RPBE.", "They agree on the sign of each energy that more than one of them gives."], "rates_per_second": {"about": "At 25, 100, 250 and 400 °C, for crossing one copy of that saddle from the site that its barrier counts from, by transition-state theory with no tunnelling or recrossing. Every method takes PBEsol's prefactors, which treat the adatom alone, on a held slab, as a quantum harmonic oscillator. The prefactors haven't been checked against measurements, and an error of 0.1 eV in a barrier changes a rate 49-fold at 25 °C and 5.6-fold at 400 °C.", "hopping, in the easiest direction": {"prefactor": "5.5e12, 5.4e12, 5.4e12, 5.3e12 (from vibrations of 4.0, 4.0 and 6.5 THz at the site, and 3.5 and 5.6 THz across the saddle)", "PBEsol": "1.7e-21, 9.2e-15, 4.3e-7, 7.7e-3", "r²SCAN+rVV10": "3.6e-16, 1.7e-10, 4.7e-4, 1.8e0", "RPBE": "3.4e-19, 6.3e-13, 8.8e-6, 8.1e-2", "fastest_over_slowest": "2.1e5, 1.8e4, 1.1e3, 2.3e2"}, "exchange with a surface atom": {"prefactor": "5.5e12, 5.4e12, 5.4e12, 5.3e12 (assumed to be that for hopping in the easiest direction, so these rates may be tenfold off or more)", "PBEsol": "2.4e-25, 7.7e-18, 2.7e-9, 1.5e-4", "r²SCAN+rVV10": "1.4e-22, 1.3e-15, 1.0e-7, 2.6e-3", "RPBE": "5.0e-17, 3.4e-11, 1.5e-4, 7.3e-1", "fastest_over_slowest": "2.1e8, 4.4e6, 5.5e4, 4.8e3"}}, "routes_in_PBEsol": {"barrier for hopping, in the easiest direction": "Routes of this height span the whole plane. On the corrected potential one of them has 2 moves, of 3.1 and 3.1 Å, and advances by (-2.7, 4.7) Å.", "barrier for exchange with a surface atom": "On the corrected potential the Ag atom that is pushed out ends 5.4 Å from where the adatom was."}, "sites_and_saddles_in_PBEsol": {"lowest site": {"place": "an hcp hollow (above an atom of the second layer)", "nearest_neighbours_A": "3 Ru at 2.35", "height_over_the_clean_slab's_outermost_atom_A": 1.24, "most_displaced_atom_of_the_slab": "Ru, by 0.22 Å", "adatom's_Bader_charge_e": -0.04, "adatom's_Hirshfeld_moment_muB": 0.0, "change_in_the_work_function_eV": -0.35, "atoms_around_the_adatom_A": "Ru 0.00 0.00 0.00; Ru 0.00 1.76 -1.55; Ru -1.53 -0.88 -1.55; Ru 1.53 -0.88 -1.55; Ag 0.00 -3.11 -1.19; Ag 2.69 1.56 -1.19; Ag -2.69 1.56 -1.19; Ru 0.00 0.00 -3.65"}, "saddle of the hop": {"energy_over_the_lowest_site_eV": 1.982, "place": "0.6 Å from a bridge", "nearest_neighbours_A": "1 Ru at 2.17, 1 Ag at 2.59", "height_over_the_clean_slab's_outermost_atom_A": 1.57, "most_displaced_atom_of_the_slab": "Ag, by 0.14 Å", "adatom's_Bader_charge_e": 0.03, "adatom's_Hirshfeld_moment_muB": 0.74, "cell's_moment_muB": 0.87, "change_in_the_work_function_eV": -0.44, "adatom's_rough_share_of_the_motion_along_the_path": 0.9, "atoms_around_the_adatom_A": "Ru 0.00 0.00 0.00; Ru -0.41 -0.79 -1.98; Ag 1.05 1.74 -1.60; Ru -1.65 1.62 -1.87; Ru 2.31 -0.66 -1.87; Ru -3.06 -0.71 -1.93; Ru 0.96 -3.06 -1.92; Ag -1.72 -3.05 -1.55; Ru 0.99 0.08 -4.01"}, "saddle of the exchange": {"energy_over_the_lowest_site_eV": 2.21, "nearest_neighbours_A": "2 Ru at 2.25, 1 Ag at 2.59", "height_over_the_clean_slab's_outermost_atom_A": 1.11, "most_displaced_atom_of_the_slab": "Ag, by 1.91 Å, with its neighbours 1 Ru at 2.59, 1 Ru at 2.65, 1 Ru at 2.67 Å", "adatom's_Bader_charge_e": 0.04, "adatom's_Hirshfeld_moment_muB": 0.0, "change_in_the_work_function_eV": -0.35, "adatom's_rough_share_of_the_motion_along_the_path": 0.6, "atoms_around_the_adatom_A": "Ru 0.00 0.00 0.00; Ru 1.52 0.83 -1.44; Ru -1.52 0.82 -1.44; Ag 0.03 -2.54 0.48; Ru 2.56 -1.57 -1.45; Ru -2.56 -1.58 -1.45; Ru 0.00 3.17 -1.47; Ru 1.32 -0.72 -3.52; Ru -1.33 -0.73 -3.52; Ru 0.00 1.60 -3.54"}, "end of the exchange": {"energy_over_the_lowest_site_eV": -1.593, "nearest_neighbours_A": "1 Ru at 2.56, 2 Ru at 2.57, 2 Ru at 2.64, 4 Ru at 2.65", "height_over_the_clean_slab's_outermost_atom_A": -0.38, "most_displaced_atom_of_the_slab": "Ag, by 3.65 Å, with its neighbours 1 Ru at 2.70, 2 Ru at 2.72 Å", "place": "in the place of the atom that it pushed out", "adatom's_Bader_charge_e": -0.01, "adatom's_Hirshfeld_moment_muB": 0.0, "change_in_the_work_function_eV": -0.43, "atoms_around_the_adatom_A": "Ru 0.00 0.00 0.00; Ru 1.34 0.77 -2.04; Ru 0.00 -1.54 -2.05; Ru -1.33 0.78 -2.05; Ru 1.32 -2.28 0.01; Ru -1.32 2.29 0.01; Ru 1.31 2.30 0.01; Ru 2.65 -0.01 0.01; Ru -2.65 0.02 0.01; Ru -1.31 -2.31 0.01; Ru 0.00 3.11 -2.05; Ru 2.70 -1.56 -2.05; Ru -2.70 -1.56 -2.05; Ag -2.74 -1.57 2.21; Ru 0.00 0.00 -4.16"}, "other site 1": {"energy_over_the_lowest_site_eV": 0.468, "place": "an fcc hollow (above no atom of the second layer)", "nearest_neighbours_A": "3 Ru at 2.33", "height_over_the_clean_slab's_outermost_atom_A": 1.22, "most_displaced_atom_of_the_slab": "Ru, by 0.29 Å", "adatom's_Bader_charge_e": -0.05, "adatom's_Hirshfeld_moment_muB": 0.0, "change_in_the_work_function_eV": -0.28, "atoms_around_the_adatom_A": "Ru 0.00 0.00 0.00; Ru 0.00 -1.81 -1.46; Ru 1.57 0.91 -1.46; Ru -1.57 0.90 -1.46; Ag 2.69 -1.56 -1.16; Ag 0.00 3.11 -1.16; Ag -2.69 -1.56 -1.16; Ru 1.34 -0.78 -3.64; Ru -1.34 -0.78 -3.64; Ru 0.00 1.55 -3.64"}}, "clean_surface": {"work_function_eV": {"PBEsol": 5.09, "r²SCAN+rVV10": 5.05, "RPBE": 4.74}, "top_layer's_d_band_centre_from_the_Fermi_level_eV": {"PBEsol": {"Ag": -4.25, "Ru": -1.46}}, "largest_Hirshfeld_moment_of_an_atom_muB": {"PBEsol": 0.0, "r²SCAN+rVV10": 0.41, "RPBE": 0.0}}, "free_atom": {"moment_muB": {"PBEsol": 4.0, "r²SCAN+rVV10": 4.0, "RPBE": 4.0}}, "notes_on_the_results": {"doubts": ["The clean slab is magnetic in r²SCAN+rVV10 (up to 0.41 μB on an atom), but not in PBEsol and RPBE. That magnetism may be an error of the functional, which its values then carry."]}, "run_times": ["r²SCAN+rVV10 relaxation of a bulk metal in the DFT code (2 atoms): 12 s on 8 vCPUs (AMD EPYC).", "r²SCAN+rVV10 relaxation of a clean slab (64 atoms): 1,493 s on 16 vCPUs (AMD EPYC).", "PBEsol relaxation of a bulk metal in the DFT code (2 atoms): 8 s on 8 vCPUs (AMD EPYC).", "PBEsol relaxation of a clean slab, 2 runs (64 atoms): 67 to 329 s each on 16 vCPUs (AMD EPYC).", "search for sites and paths on the learned potential PET-MAD-S v1.6.0 (65 atoms): 150 s on 8 vCPUs (AMD EPYC).", "PBEsol single points that steer the search in the DFT code, 5 runs (65 atoms): 122 to 166 s each on 16 vCPUs (AMD EPYC).", "search for sites and paths on the learned potential PET-OMAD-S v1.0.0, corrected to the DFT points so far, 2 runs (65 atoms): 213 to 217 s each on 8 vCPUs (AMD EPYC).", "PBEsol points that settle a minimum, and its search for lower states, in the DFT code, 3 runs (65 atoms): 364 to 447 s each on 16 vCPUs (AMD EPYC).", "PBEsol points that settle a saddle, and its search for lower states, in the DFT code, 2 runs (65 atoms): 515 to 625 s each on 16 vCPUs (AMD EPYC, Intel Xeon).", "PBEsol single point of a clean slab, with the search for lower states, in the DFT code (64 atoms): 274 s on 16 vCPUs (AMD EPYC).", "PBEsol states of a free atom in the DFT code (1 atoms): 14 s on 8 vCPUs (AMD EPYC).", "PBEsol single points for the adatom's vibrations in the DFT code, 2 runs (65 atoms): 184 to 502 s each on 16 vCPUs (AMD EPYC).", "r²SCAN+rVV10 single point of a clean slab, with the search for lower states, in the DFT code (64 atoms): 2,815 s on 16 vCPUs (AMD EPYC).", "r²SCAN+rVV10 states of a free atom in the DFT code (1 atoms): 40 s on 8 vCPUs (AMD EPYC).", "r²SCAN+rVV10 points that settle a minimum, and its search for lower states, in the DFT code (65 atoms): 1,839 s on 16 vCPUs (AMD EPYC).", "r²SCAN+rVV10 points that settle a saddle, and its search for lower states, in the DFT code, 2 runs (65 atoms): 1,998 to 2,114 s each on 16 vCPUs (AMD EPYC).", "RPBE relaxation of a bulk metal in the DFT code (2 atoms): 8 s on 8 vCPUs (AMD EPYC).", "RPBE relaxation of a clean slab, 2 runs (64 atoms): 116 to 306 s each on 16 vCPUs (AMD EPYC).", "RPBE single point of a clean slab, with the search for lower states, in the DFT code (64 atoms): 337 s on 16 vCPUs (AMD EPYC).", "RPBE states of a free atom in the DFT code (1 atoms): 16 s on 8 vCPUs (AMD EPYC).", "RPBE points that settle a minimum, and its search for lower states, in the DFT code (65 atoms): 247 s on 16 vCPUs (AMD EPYC).", "RPBE points that settle a saddle, and its search for lower states, in the DFT code, 2 runs (65 atoms): 568 to 622 s each on 16 vCPUs (AMD EPYC)."]}